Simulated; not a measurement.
{"formula": "NbO2F", "space_group": "P2_12_12_1", "property": "spin–orbit splittings at the band edges", "method": {"name": "r²SCAN with spin–orbit coupling", "program": "dft", "known_error": "In our tests on 11 semiconductors with no atom heavier than tellurium, r²SCAN's split-off energies were typically 5% under the measured ones (in Carrier and Wei, arXiv:cond-mat/0403409), while its gaps are usually too narrow, and its spin splittings have had only one test against measurement (Sakano et al., arXiv:1205.3005)."}, "notes": ["The bands, and so the gap, were made self-consistent with spin–orbit coupling, with no atom moved.", "Coordinates of k are in the reciprocal axes of the conventional cell.", "The remaining notes are on the crystal's structure and ground state.", "In a wide-gap oxide of Ti, V, Nb, Ta, Mo or W, the gap in r²SCAN is typically 0 to 15% below the measured edge of absorption, by our tests."], "caution": "The crystal's structure or ground state is in some doubt; see the notes after the results.", "values": {"r²SCAN_gap_without_the_coupling_eV": 3.36, "r²SCAN_gap_with_the_coupling_eV": 3.33, "valence_top_at": "near k = (0, 0.33, 0)", "conduction_bottom_at": "near k = (0.46, 0, 0)", "valence_spin_splitting_meV": 3, "conduction_spin_splitting_meV": 33, "conduction_spin_splitting_coefficient_α_eV_Å": 0.31}, "measured": ["Measured on NbO2F (alloy, Pm-3m): band gap 3.29 eV (UV-vis diffuse reflectance).", "Measured on NbO2F (ReO3 type, Pm-3m): optical gap 3.1 eV (diffuse reflectance)."], "structure": {"cell": {"a": 4.715, "b": 4.987, "c": 8.806}, "sites": [["Nb", "4a", 0.2104, 0.2658, 0.1528], ["O", "4a", -0.0058, 0.5668, 0.1851], ["O", "4a", 0.0021, 0.6192, 0.5021], ["F", "4a", 0.0021, 0.051, 0.6903]], "relaxed_in": "r²SCAN", "starting_structure": "a calculated one from the Alexandria database"}, "ground_state": {"method": "r²SCAN", "program": "dft", "energy_above_hull_meV_per_atom": 47, "magnetic_order": "none"}, "notes_on_the_results": {"notes": ["Without the coupling, neither edge is a threefold level that lies clear of the other bands, so no split-off energy is given.", "Spins at the valence edge: the band's two branches lie 3.0 meV apart. The edge is a valley away from the k-points at which time reversal makes them meet, so it has no linear coefficient.", "Spins at the conduction edge: the band's two branches lie 33 meV apart. The edge lies 0.056 Å⁻¹ from the zone-boundary point k = (0.5, 0, 0), where time reversal makes them meet, and 8.3 meV lower than the band there. Near that point they part by 2αk, with a linear coefficient α of 0.31 eV Å along [1 0 0] and next to nothing across it. The spins keep mostly to one axis, along [1 0 0]. Their component along it makes up 100% of their squared length, with each direction of k weighted by its splitting squared. Rashba's pattern makes up 0% of the spins' squared length, with the same weights.", "The remaining notes are on the crystal's structure and ground state.", "The crystal's relaxation moved far from the starting structure.", "The crystal lies 47 meV per atom above another structure of this formula, one from our own calculations in space group P3_121."]}, "run_times": {"this_property": ["r²SCAN+SOC single point with band energies (16 atoms, 48 k-points, with a search for the band edges over many further k-points): 46 s on 16 vCPUs (Intel Xeon)."]}}